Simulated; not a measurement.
{"step": "chain-C6* → CCCCC* + C*", "abbreviations": {"chain-C6": "a chain of bare carbon atoms, C6"}, "face": "NbSi₂(10-12)", "about": "Part of a survey of atoms and small clusters of C, B, Si and P, some with N or O, which a precursor or co-reactant might leave in the thermal atomic layer deposition of NbSi2 on itself. The slab was cut from the crystal at rev-vdW-DF2's lattice (a = 4.810, c = 6.607 Å), and is 7.6 Å thick, with its lowest 52% of atoms held and Si outermost. In rev-vdW-DF2 it had the lowest surface energy, by only 1 to 3%, of 24 endings of 6 low-index faces that aren't polar, each in its smallest cell, at chemical potentials midway between those of the film's equilibria with its two neighbouring solids. In rev-vdW-DF2's tests of this slab with Cl, CO and an adatom, a finer k-mesh than the energies' moved an energy of adsorption by up to 0.006 eV (0.5%), a wider cell (where the site was the same) by 0.01 eV (1.0%), and more held layers by 0.03 eV (2.5%), where the percentages are of those energies' mean size.", "method": "Plane-wave PAW DFT in our DFT code. rev-vdW-DF2 made the structures and vibrations, from starts that learned potentials proposed, and r²SCAN+rVV10, optB88-vdW and RPBE are single points on those structures. optB88-vdW is close kin to rev-vdW-DF2, so their agreement shows little, and RPBE has no dispersion, so it binds large fragments too weakly. A star marks what is adsorbed. Each fragment is alone in its cell on a clean face, where a film that grows is crowded and rough. Energies are electronic, with no zero-point energy unless they say so. The slab is Nb27Si60, with its lowest 45 atoms held, in a cell of 1.53 nm² by 22.5 Å, with a dipole correction. Its k-mesh is 2×2 shifted for structures and 3×3 shifted for energies, which are extrapolated from a Gaussian smearing of 0.2 eV. Each energy had a search for lower electronic states. rev-vdW-DF2's also tested for a magnet, and the other methods have spin only where it found one. Wavenumbers are with the slab held still, so by the reduced mass the stretch of a bond to one of its atoms is too low, by up to about half where that atom is much the lighter. Reactants and products are each at their lowest found, and apart, from runs that aren't among those timed here. Atoms count as bonded within 1.22 times the sum of their covalent radii plus 0.1 Å, and hollows of different stacking aren't told apart.", "search": "The learned potential PET-MAD began 18 scans and 40 guesses with the bonds half made, and refined the lowest, which it also tried at 24 other places. Another learned potential climbed from 32 copies of the lowest tops. DFT tried 3 of the lowest paths, and a lower one may exist. Moves between sites and conformers are taken to be faster than the step. One calculator jumped between all these structures, which is the likely cause of any warning on its trajectory's energy.", "known_errors": ["Against 15 barriers of small molecules on Ru, Rh, Ir and NiAl, derived from measurements (three are those of functionals that match molecular beams, one of them RPBE), the mean absolute error was 0.41 eV (46% of the mean size) in rev-vdW-DF2, 0.50 (55%) in r²SCAN+rVV10, 0.35 (39%) in optB88-vdW and 0.16 (18%) in RPBE. On average rev-vdW-DF2 put the 7 from the gas 0.56 eV (77%) too low, the 5 splittings on the surface 0.29 eV (31%) too low and the 3 recombinations 0.28 eV (22%) too high. In rev-vdW-DF2, 29 differences between them of over 0.2 eV (0.87 on average) were 58% off, and 86% had the right sign. So rev-vdW-DF2 missed our pass mark (0.2 eV and 25%, with differences under 50% off and 85% right in sign). RPBE met it. Trends between faces are barely tested. No measured case had a halogen, a precursor or a large ligand, or was on Mo or a silicide.", "No measured case had B, Si, P, a bare cluster or a C–C scission, and the error in an energy of formation grows with each atom.", "A random 162 steps were searched again on PET-MAD alone, about three times as hard and from another seed. In rev-vdW-DF2 its top was over 0.1 eV lower (about 14% of a typical barrier) in 24, and that much higher in 11. Only 10 of the lower ones were converged saddles that lead to the products, and those were at most 0.5 eV lower.", "As a test of the program alone, VASP made r²SCAN+rVV10 single points on the same structures for 1099 steps of smaller fragments without spin. Its barriers differed from our DFT code's by a mean 0.004 eV (0.6% of their mean size), and by at most 0.03."], "outcome": "The top is a saddle that was converged on DFT's forces, with a negative curvature along its mode. DFT relaxations from its two sides gave the structures before and after it. Those could stop at 0.05 eV/Å, so either may be a shelf and no true minimum.", "top_above_the_reactants_eV": {"rev-vdW-DF2": 2.05, "r²SCAN+rVV10": 2.07, "optB88-vdW": 2.08, "RPBE": 1.95, "range": "0.13 eV, 6% of their mean size (0.03 eV without RPBE)"}, "reaction_energy_eV": {"rev-vdW-DF2": 0.74, "r²SCAN+rVV10": 0.71, "optB88-vdW": 0.72, "RPBE": 0.71, "range": "0.03 eV, 4% of their mean size (0.03 eV without RPBE)", "signs": "agree"}, "rates": {"about": "By transition-state theory, at kT/h over the highest in free energy of the top and the two sides, with no tunnelling, diffusion or count of equivalent paths. Where two fragments meet, a constant is per site, and is to be multiplied by both coverages. The adsorbate's atoms vibrate harmonically on a rigid slab, with imaginary modes and those under 50 cm⁻¹ raised to that, which understates the entropy of what is loosely bound.", "°C": [200, 300, 400], "forward": {"rev-vdW-DF2_zero_point_change_to_the_top_eV": -0.09, "rev-vdW-DF2_prefactor_over_the_top_at_300_°C_per_s": "2.2e+13", "log10_rate_constant_per_s": {"rev-vdW-DF2": [-7.6, -3.9, -1.2], "r²SCAN+rVV10": [-7.9, -4.1, -1.4], "optB88-vdW": [-8.0, -4.2, -1.5], "RPBE": [-6.6, -3.0, -0.5], "range": [1.4, 1.2, 1.0], "range_without_RPBE": [0.4, 0.3, 0.3]}}, "backward": {"rev-vdW-DF2_zero_point_change_to_the_top_eV": -0.03, "rev-vdW-DF2_prefactor_over_the_top_at_300_°C_per_s": "4.7e+12", "log10_rate_constant_per_s": {"rev-vdW-DF2": [-0.9, 1.5, 3.1], "r²SCAN+rVV10": [-1.5, 1.0, 2.7], "optB88-vdW": [-1.5, 1.0, 2.7], "RPBE": [-0.2, 2.1, 3.7], "range": [1.3, 1.1, 1.0], "range_without_RPBE": [0.6, 0.5, 0.4]}}}, "in_rev-vdW-DF2": {"apart": {"chain-C6*": "C to 2 Nb and 1 Si; C to 1 Nb and 1 Si (×4); C to 1 Nb and 2 Si", "C*": "C to 3 Nb and 3 Si", "CCCCC*": "C to 1 Nb and 2 Si (×2); C to 1 Nb and 1 Si; C to 2 Nb; C to 1 Nb"}, "along_the_path": {"before": {"eV_against_the_top_on_the_structures_mesh": -1.52, "parting_C5–C6_Å": 1.44, "bonded": "C to 2 Nb and 1 Si; C to 1 Nb and 1 Si (×3); C to 2 Nb; C to 1 Nb and 2 Si"}, "top": {"eV_against_the_top_on_the_structures_mesh": 0.0, "parting_C5–C6_Å": 1.93, "bonded": "C to 2 Nb and 1 Si; C to 1 Nb and 1 Si (×3); C to 2 Nb; C to 1 Nb and 3 Si"}, "after": {"eV_against_the_top_on_the_structures_mesh": -1.08, "parting_C5–C6_Å": 2.74, "bonded": "C to 2 Nb and 1 Si (×2); C to 1 Nb and 1 Si (×2); C to 2 Nb; C to 1 Nb and 3 Si"}}, "at_the_top": {"bonds_to_the_slab_Å": {"C1–Si(s)": [2.03], "C1–Nb(s)": [2.09, 2.33], "C2–Si(s)": [1.92], "C2–Nb(s)": [2.28], "C3–Si(s)": [1.89], "C3–Nb(s)": [2.25], "C4–Nb(s)": [2.37, 2.43], "C5–Si(s)": [1.78], "C5–Nb(s)": [2.29], "C6–Si(s)": [1.89, 1.91, 2.14], "C6–Nb(s)": [2.31]}, "own_bonds_Å": {"C1–C2": 1.39, "C2–C3": 1.45, "C3–C4": 1.44, "C4–C5": 1.35}, "bader_charge_e": -5.5, "bader_charges_e": {"C1": -0.91, "C2": -0.7, "C3": -0.69, "C4": -0.37, "C5": -0.94, "C6": -1.89}, "work_function_eV": {"clean": 4.98, "with_it": 4.84}, "d_band_centre_of_the_bonded_atoms_when_clean_eV": 0.61, "largest_move_of_a_slab_atom_Å": 1.11, "wavenumbers_cm-1": "418i 308 360 370 396 403 427 455 491 525 548 599 610 711 968 1064 1332 1490", "structure_Å": "C1 0.00 0.00 0.65; C2 0.06 1.36 0.95; C3 -0.75 2.52 0.66; C4 -2.14 2.35 0.34; C5 -3.06 1.36 0.40; C6 -4.91 1.89 0.31; Nb(s) -0.72 1.24 -1.19; Nb(s) 0.60 -1.54 -0.62; Si(s) 1.78 0.88 0.25; Si(s) 0.17 3.84 -0.34; Nb(s) -3.65 2.37 -1.57; Si(s) -4.08 -0.07 0.07; Si(s) -6.40 1.21 -0.65; Si(s) -5.26 3.76 0.18"}}, "notes_on_the_results": {"doubts": ["The top moves an atom of the slab by 1.11 Å, so it doesn't simply lie on the face as that was cut."]}, "run_times": ["a search for a fragment's poses with the learned potential PET-MAD (93 atoms): 704 s on 16 vCPUs (AMD EPYC).", "a search for a step's saddles with the learned potential PET-MAD (93 atoms): 851 s on 16 vCPUs (AMD EPYC).", "rev-vdW-DF2 search for a saddle and its ends in our DFT code, with the learned potential PET-MAD choosing the steps (93 atoms): 725 s on 16 vCPUs (AMD EPYC).", "rev-vdW-DF2 relaxation of a slab in our DFT code (87 atoms): 33 s on 16 vCPUs (AMD EPYC).", "rev-vdW-DF2 single point on a slab in our DFT code, with a search for lower electronic states, 3 runs (87 to 93 atoms): 16 to 292 s each on 16 vCPUs (AMD EPYC, Intel Xeon).", "r²SCAN+rVV10 single point on a slab in our DFT code, with a search for lower electronic states, 2 runs (87 to 93 atoms): 126 to 218 s each on 16 vCPUs (AMD EPYC, Intel Xeon).", "optB88-vdW single point on a slab in our DFT code, with a search for lower electronic states, 2 runs (87 to 93 atoms): 36 to 106 s each on 16 vCPUs (AMD EPYC, Intel Xeon).", "RPBE single point on a slab in our DFT code, with a search for lower electronic states, 2 runs (87 to 93 atoms): 31 to 87 s each on 16 vCPUs (AMD EPYC, Intel Xeon).", "searches for saddles and their ends with a learned potential, and not DFT (93 atoms): 24 s on one shared H100.", "rev-vdW-DF2 force constants of an adsorbate by finite differences in our DFT code (93 atoms): 742 s on 16 vCPUs (Intel Xeon)."]}